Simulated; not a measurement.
{"formula": "KBH4", "space_group": "P4_2/nmc", "property": "relaxed structure and ground state", "method": {"name": "r²SCAN", "program": "ABINIT 10.8.3", "in_general": "The crystal is relaxed with density functional theory in ABINIT, a plane-wave PAW code, using r²SCAN, a meta-GGA functional, with spin. DFT starts from a learned potential's guess (PET-MAD or PET-OMat) where that lies near the starting structure, and from the starting structure too where the guess goes far. A few collinear magnetic orders are tried wherever a moment survives, and the relaxation keeps the starting symmetry unless such an order lowers it. All this is at 0 K, for perfectly ordered crystals, without zero-point energy, spin–orbit coupling, a Hubbard U or long-range dispersion forces. ABINIT's PAW files are the JTH set, which was made with PBE.", "caveats": ["At room temperature it is cubic, with its BH₄ ions oriented at random. This is the ordered tetragonal form that it takes when cold."]}, "values": {"volume_Å3_per_atom": 12.01, "density_g_per_cm3": 1.24, "formation_energy_eV_per_atom": -0.453, "band_gap_eV": 6.55, "least_direct_gap_eV": 6.57, "magnetic_order": "none"}, "structure": {"origin_choice": 2, "cell": {"a": 4.684, "c": 6.568}, "sites": [["K", "2a", 0.75, 0.25, 0.75], ["B", "2b", 0.75, 0.25, 0.25], ["H", "8g", 0.25, 0.5365, 0.6425]], "relaxed_in": "r²SCAN", "starting_structure": "a measured one, of the deuterated compound, from the Crystallography Open Database", "before_relaxation": {"space_group": "P4_2/nmc", "origin_choice": 2, "cell": {"a": 4.684, "c": 6.571}, "sites": [["K", "2a", 0.75, 0.25, 0.75], ["B", "2b", 0.75, 0.25, 0.25], ["H", "8g", 0.25, 0.54, 0.644]]}}, "measured": ["Measured at an unlisted temperature: a = 4.684 Å and c = 6.571 Å (Renaudin et al., Journal of Alloys and Compounds 375, 98, 2004; COD 1533050). That crystal had deuterium in place of hydrogen. The relaxed volume is 0.1% smaller. In the measured cell, the relaxed fractional coordinates put every atom within 0.02 Å of its measured place."], "notes_on_the_results": {"notes": ["Relaxed KBH₄: space group P4_2/nmc, 12 atoms in the primitive cell, 12.01 Å³ per atom, 1.24 g/cm³", "Neighbours: K has 12 H (4 at 2.77 and 8 at 2.79 Å). B has 4 H at 1.22 Å. H has 1 B at 1.22 Å and 3 K (1 at 2.77 and 2 at 2.79 Å).", "Formation energy: −0.453 eV per atom, from bcc K (space group Im-3m), α-rhombohedral B (space group R-3m) and H₂ molecules.", "Magnetism: no moments survive from a start with parallel spins.", "Band gap (r²SCAN): 6.55 eV, indirect, from Γ to M. The least direct gap is 6.57 eV, at a point near k = (0, 0, 0.17). Here k is in the reciprocal axes of the conventional cell."]}, "run_times": {"this_calculation": ["ABINIT, r²SCAN single point, 2 runs (12 atoms): 60 s (150 k-points) and 84 s (36 k-points, spin-polarised, light settings) on 16 vCPUs (AMD EPYC).", "The learned potential PET-OMat, finite-difference Hessian to precondition DFT's relaxation (12 atoms): 9 s on 4 vCPUs (AMD EPYC).", "ABINIT, r²SCAN relaxation (12 atoms, 36 k-points, 3 steps): 2.3 min on 16 vCPUs (AMD EPYC).", "ABINIT, r²SCAN single point with band energies (12 atoms, 64 k-points, bands at 94 k-points): 90 s on 16 vCPUs (AMD EPYC).", "Together these used 99 vCPU-minutes."]}}